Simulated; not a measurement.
{"formula": "La5V3O7S6", "space_group": "Pmmn", "property": "surface energy and work function", "of": {"face": "(0 1 1)", "termination": "LaOS, with O at 0.81 Å beneath it as cut"}, "method": {"name": "r²SCAN on a slab", "program": "dft", "known_error": "In our r²SCAN tests on four faces of Fe and Ni, work functions were 0.25 to 1.0 eV too low, and Fe's mean surface energy matched measurement; other magnets' are untested."}, "notes": ["The slab was started in the crystal's magnetic order, and no other was tried at the face.", "The surface stress is rough: in our test on one face of a metal, it went from 0.8 to 1.9 N/m with the mesh and the thickness.", "The moments are sizes, for each element's outermost atoms, however deep those lie. Each is within a sphere whose radius is about 0.4 of its atom's shortest bond, so a change in that bond at the face changes the value by that alone.", "The cut breaks 15.2 La–S (3.14 to 3.22 Å), 2.5 La–O (2.53 Å) and 2.5 V–O (1.89 Å) bonds per nm², for the two new faces together.", "The slab is bare and stoichiometric. A learned potential (PET-OMat) chose its cut and starting positions, from which r²SCAN relaxed it. A reconstruction may have been missed, and no other thickness was tried.", "The remaining notes are on the crystal's structure and ground state.", "Without a U, r²SCAN can turn an insulating oxide or halide with moments into a metal.", "r²SCAN can give a metal moments that are too large, or that the real one lacks, and can choose the wrong order."], "caution": "The crystal's structure or ground state is in some doubt; see the notes after the results.", "values": {"surface_energy_J_per_m2": 0.86, "work_function_eV": 3.91, "tensile_surface_stress_averaged_over_directions_N_per_m": 0.5, "outer_atoms_move_out_from_slab_middle_A": {"La": -0.18, "S": 0.06, "O": -0.12}, "moment_within_spheres_of_topmost_atoms_μB": {"V": 1.02}, "their_moment_within_spheres_in_the_crystal_μB": {"V": 1.1}}, "structure": {"origin_choice": 2, "cell": {"a": 3.808, "b": 17.972, "c": 10.257}, "sites": [["La", "2a", 0.25, 0.25, 0.2316], ["La", "4e", 0.25, 0.0866, 0.5865], ["La", "4e", 0.25, 0.6344, 0.0287], ["V", "2b", 0.25, 0.75, 0.3127], ["V", "4e", 0.25, 0.0565, 0.2488], ["O", "2b", 0.25, 0.75, 0.902], ["O", "4e", 0.25, 0.1269, 0.1114], ["O", "4e", 0.25, 0.5028, 0.3957], ["O", "4e", 0.25, 0.6506, 0.2892], ["S", "2a", 0.25, 0.25, 0.5403], ["S", "2a", 0.25, 0.25, 0.8581], ["S", "4e", 0.25, 0.013, 0.8505], ["S", "4e", 0.25, 0.6299, 0.6464]], "relaxed_in": "r²SCAN", "starting_structure": "a calculated one from the Open Quantum Materials Database", "slab": {"atoms": 84, "thickness_A": 17.8, "surface_cell": {"a": 3.81, "b": 20.69, "gamma": 90.0}}}, "ground_state": {"method": "r²SCAN", "program": "dft", "energy_above_hull_meV_per_atom": 0, "magnetic_order": "ferromagnetic", "kind_of_order_is_decided_in_this_method": false}, "notes_on_the_results": {"notes": ["Another cut of this face gives 0.85 J/m².", "The remaining notes are on the crystal's structure and ground state.", "The magnetic order is undecided, since the lowest states are too close to rank with confidence.", "The ground state's Fermi level lies about 0.2 eV above a gap of about 0.8 eV, with 2 electrons between them for every 42 atoms."]}, "run_times": {"this_property": ["The learned potential PET-OMat, first guess at the structure, which DFT may not use (42 atoms): 16 s on 4 vCPUs (AMD EPYC).", "The learned potential PET-OMat, screening and relaxations of candidate slabs, 4 runs: from 1.7 min (at most 96 atoms, 1 face) to 8.6 min (at most 170 atoms, 7 faces) on 16 vCPUs (AMD EPYC), summing to 17 min.", "r²SCAN relaxation in a fixed cell, 4 runs (spin-polarised, cell with vacuum): from 2.9 min (42 atoms, 40 k-points, 8 steps) to 12 min (84 atoms, 20 k-points, 10 steps) on 16 vCPUs, summing to 27 min.", "r²SCAN single point, 5 runs (spin-polarised): from 84 s (42 atoms, 420 k-points) to 9.5 min (84 atoms, 60 k-points, cell with vacuum) on 16 vCPUs, summing to 24 min.", "r²SCAN single point, 2 runs (42 atoms, spin-polarised): 9 s (360 k-points) and 13 s (90 k-points, cell with vacuum) on one H100 GPU.", "Together these used 18 vCPU-hours and 22 s of an H100.", "These runs were for 4 cuts of its faces together."]}}